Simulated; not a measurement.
{"formula": "Cs2PaSI5", "space_group": "I4mm", "property": "orbital make-up of the electronic states", "method": {"name": "r²SCAN+rVV10, with Löwdin's projections of the states", "program": "our DFT code", "known_error": "In our tests on 61 crystals, our DFT code and VASP agreed within 0.05 eV on a centre and 1 point on a share nine times in ten, but another choice of orbitals often changes a share by 10 to 60% of itself, and typically moves a centre by 0.1 eV, or by 0.3 for an early metal's d and 0.7 for a metal's p."}, "notes": ["Our DFT code projects the states on free atoms' orbitals, made orthogonal by Löwdin's method, and our own script averages over energy, so counts and shares are approximate.", "A shell's centre is the mean energy of the middle 80% of its filled states, over all its element's atoms, and its marks are the means around their 10% and 90% points. Its count includes its share of the bonds, so a formally empty shell has one too.", "Energies are from the valence-band top, and states are counted down to −12 eV, or −17 for Cs 5p, Pa 6d, S 3p and I 5p. A shell may have gaps between its marks, so its centre is a mean and needn't be a level. Weight in a distant band can pull a mark far out, and the centre too.", "In reality the 5f states of Pa are much changed by spin–orbit coupling and by correlation, which are left out, so their figures are only a rough guide.", "The shares of the highest filled and the lowest empty state are means over any states that are degenerate with them. Those within 0.3 eV can differ, since a flatter band nearby can outweigh that state.", "The rest of the states lies in shells that aren't named, such as most elements' outer s, or in no orbital, as between the atoms. Most metals' empty p shells aren't projected on, so their neighbours' counts and shares take in part of that weight.", "The empty d shell of Cs isn't projected on, so the other atoms' shares take in part of that weight.", "The d shell of Pa is wide enough to take in part of the neighbours' states, so its weight in the filled states can be too high.", "These states are calculated without spin–orbit coupling, which would split Cs 5p and I 5p.", "The remaining notes are on the crystal's structure and ground state.", "Few compounds of Pa have been made, so a missing competing phase is likelier than usual.", "Where empty 5f levels set the gap, that in r²SCAN+rVV10 can be far narrower than a hybrid functional's, and we haven't tested it against measurement.", "With spin–orbit coupling a gap in r²SCAN+rVV10 is usually too narrow, so it needn't be nearer the real one than the gap without."], "values": {"filled_shells": {"Cs 5p": {"electrons_per_atom": 6.0, "centre_eV": -7.54, "lower_mark_eV": -7.6, "upper_mark_eV": -7.5}, "Pa 6d": {"electrons_per_atom": 2.9, "centre_eV": null, "lower_mark_eV": null, "upper_mark_eV": -1.1}, "Pa 5f": {"electrons_per_atom": 1.7, "centre_eV": -0.84, "lower_mark_eV": -2.1, "upper_mark_eV": -0.3}, "S 3p": {"electrons_per_atom": 4.4, "centre_eV": -0.85, "lower_mark_eV": -2.1, "upper_mark_eV": -0.3}, "I 5p": {"electrons_per_atom": 5.3, "centre_eV": -1.52, "lower_mark_eV": -2.6, "upper_mark_eV": -0.5}}, "shares_within_0.3_eV_of_the_valence_band_top_percent": {"I 5p": 66, "S 3p": 26, "Pa 5f": 5, "Pa 6d": 1, "the rest": 1}, "shares_within_0.3_eV_of_the_conduction_band_bottom_percent": {"Pa 5f": 93, "I 5p": 5, "the rest": 1}, "shares_of_the_highest_filled_state_percent": {"I 5p": 75, "S 3p": 21, "Pa 5f": 2, "Pa 6d": 2}, "shares_of_the_lowest_empty_state_percent": {"Pa 5f": 99, "the rest": 1}}, "structure": {"cell": {"a": 8.274, "c": 11.433}, "sites": [["Cs", "4b", 0, 0.5, 0], ["Pa", "2a", 0, 0, 0.2323], ["S", "2a", 0, 0, 0.0234], ["I", "2a", 0, 0, 0.4973], ["I", "8c", 0.2437, 0.2437, 0.7511]], "relaxed_in": "r²SCAN+rVV10", "starting_structure": "a calculated one from the Alexandria database"}, "ground_state": {"method": "r²SCAN+rVV10", "program": "our DFT code", "energy_above_hull_meV_per_atom": 12, "magnetic_order": "none"}, "notes_on_the_results": {"notes": ["Part of Pa 6d lies far down, among the s bands, which pull its lower mark down to −11.5 eV, and can pull its centre too, which comes out at −3.29 eV, so neither is given as a value.", "The highest energy at which Cs 5p holds most of the states is −7.45 eV, and the next band begins 4.10 eV above that."]}, "run_times": {"this_property": ["Our DFT code, r²SCAN+rVV10 single point with density of states (9 atoms, 5×5×5 k-mesh, 10×10×10 k-mesh for the density of states): 62 s on 16 vCPUs (Intel Xeon)."]}}